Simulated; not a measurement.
{"formula": "Rb3K2UO6", "space_group": "C2/m", "property": "magnetic ground state among collinear orders", "method": {"name": "r²SCAN", "program": "dft", "known_error": "On insulators without a U in our tests, it told rightly whether a magnet has a net moment or is an antiferromagnet in 124 of 135, missed measured ordered moments by 0.4 μB on average, and gave an order to 9 of 22 that really have none. Its competing phases and elements may have used any of our builds. Put on one zero, their energies agreed within 0.13 meV per atom in nine of ten, but about one magnetic run in fifty ended in another state."}, "notes": ["The moments are spins alone, and a site's is that within a sphere whose radius is about 0.4 of its atom's shortest bond.", "A label such as O1 counts that element's sites, in the structure's order.", "By the formula's charges, its anions' p bands have holes, which r²SCAN tends to spread too far. A real crystal would probably trap those, on single anions or between two, and so have a wider gap."], "caution": "Some of these results are doubtful; see the notes after them.", "structure": {"cell": {"a": 6.547, "b": 11.222, "c": 6.717, "beta": 108.83}, "sites": [["Rb", "2a", 0, 0, 0], ["Rb", "4g", 0, 0.3251, 0], ["K", "4h", 0, 0.1657, 0.5], ["U", "2d", 0, 0.5, 0.5], ["O", "4i", 0.3141, 0, 0.6972], ["O", "8j", 0.1922, 0.3718, 0.6939]], "relaxed_in": "r²SCAN", "starting_structure": "a calculated one from the Alexandria database"}, "values": {"magnetic_order": "antiferromagnetic", "kind_of_order_is_decided_in_this_method": false, "net_moment_μB_per_formula_unit": 0.0, "site_moments_μB": {"U": [0.06, -0.06], "O1": [0.14, -0.14], "O2": [0.13, -0.13]}, "list_of_orders": [{"order": "the ground state's order (spins opposed in all of the O1–O1 pairs at 4.01 Å and all of the O2–O2 pairs at 4.01 Å)", "energy_meV_per_magnetic_atom": -0.1}, {"order": "spins opposed in none of the O1–O1 pairs at 4.01 Å and half of the O2–O2 pairs at 4.01 Å", "energy_meV_per_magnetic_atom": -0.1}, {"order": "spins opposed in all of the O1–O1 pairs at 4.01 Å and half of the O2–O2 pairs at 4.01 Å", "energy_meV_per_magnetic_atom": 0.0}, {"order": "parallel spins", "energy_meV_per_magnetic_atom": 0}]}, "ground_state": {"method": "r²SCAN", "program": "dft", "energy_above_hull_meV_per_atom": 39}, "notes_on_the_results": {"notes": ["By their coarse meshes of k-points, the list's energies can be several meV off.", "The magnetic order is undecided, since the lowest states are too close to rank with confidence. One of them has a net moment of 1.0 μB per formula unit, and the values are for another. Spins are parallel out to 2.98 Å, and opposed in all of the O1–O1 pairs at 4.01 Å and in all of the O2–O2 pairs at 4.01 Å. Each spin is spread over several atoms or lies between them. The spin density's absolute value adds up to 1.22 μB per formula unit, and the moments within atomic spheres, without their signs, to 0.88. The state that counts as parallel spins has a net moment of 1.00 μB per formula unit.", "This is the lowest state found from 12 collinear starts. The list's distances and energies, per O, are from rougher runs with fewer k-points, on the structure relaxed from parallel spins. With the full k-points, and relaxed only where that promised a gain, this state lies 0.1 meV per O below parallel spins. Relaxing this order promised next to no gain, so its structure is the one to which the parallel start relaxed. The list leaves out the starts that lost their opposed spins, or that were compared only on other k-points, and some higher states. On the structure relaxed from parallel spins, this order lies 0.1 meV per O below them with the full k-points, and 0.1 below them with a finer mesh.", "The ground state leaves out spin–orbit coupling, which may narrow its gap, as it does those of UO₃'s forms by 0.4 to 1.0 eV (Wei et al., 2025), and KPaO₃'s by 0.7 eV in our test.", "Its bands and formation energy have no values with spin–orbit coupling, since the run with it ended with other moments than the run without, which may or may not be the coupling's doing."]}}